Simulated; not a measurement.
{"formula": "ZrMn4Si2", "space_group": "P4_2/mnm", "property": "magnetic ordering temperature, exchange couplings and magnons", "method": {"name": "r²SCAN linear response, with a classical Monte Carlo", "program": "The DFT code and UppASD 6.0.2"}, "notes": ["The spins are turned slightly, with all the electrons free to relax, and the energy is mapped on E = −Σ J e·e over pairs of unit vectors, so a positive J favours parallel spins.", "The model leaves out anisotropy, which can hold a collinear order against a small gain.", "The Curie–Weiss temperature is much rougher than an ordering temperature, and can have the wrong sign where couplings compete.", "A coupling's neighbours are the number of such pairs that an atom of its first site has, on average.", "The remaining notes are on the crystal's structure and ground state.", "r²SCAN can give a metal moments that are too large, or that the real one lacks, and can choose the wrong order."], "caution": "Some of these results are doubtful; see the notes after them.", "structure": {"cell": {"a": 7.174, "c": 3.857}, "sites": [["Zr", "2a", 0, 0, 0], ["Mn", "8i", 0.1515, 0.5954, 0], ["Si", "4f", 0.2909, 0.2909, 0]], "relaxed_in": "r²SCAN", "starting_structure": "a calculated one, made by putting other elements into a structure from the Materials Project or the Crystallography Open Database and relaxing it with the learned potential PET-OMat"}, "values": {"neel_temperature_K": null, "mean_field_temperature_K": null, "curie_weiss_temperature_K": -1420, "model_keeps_the_order": false, "magnon_bandwidth_meV": null, "mean_spins_with_what_they_induce_μB": {"Mn": 2.79}, "chief_couplings": [{"pair": "Mn–Mn", "distance_Å": 2.57, "neighbours": 2, "spins": "parallel", "J_meV": -213.3}, {"pair": "Mn–Mn", "distance_Å": 2.65, "neighbours": 4, "spins": "opposed", "J_meV": 8.2}, {"pair": "Mn–Mn", "distance_Å": 3.86, "neighbours": 2, "spins": "parallel", "J_meV": 46.3}, {"pair": "Mn–Mn", "distance_Å": 4.31, "neighbours": 4, "spins": "opposed", "J_meV": -30.4}, {"pair": "Mn–Mn", "distance_Å": 4.5, "neighbours": 1, "spins": "parallel", "J_meV": -29.6}, {"pair": "Mn–Mn", "distance_Å": 4.64, "neighbours": 8, "spins": "half opposed", "J_meV": -16.4}, {"pair": "Mn–Mn", "distance_Å": 5.1, "neighbours": 2, "spins": "parallel", "J_meV": 88.5}]}, "ground_state": {"method": "r²SCAN", "program": "dft", "energy_above_hull_meV_per_atom": 39, "magnetic_order": "antiferromagnetic"}, "notes_on_the_results": {"notes": ["In this calculation it is a metal. The moment on Zr (0.22 μB) counts as induced, and not as a spin. Induced moments are by Hirshfeld's partitioning.", "All of one atom's couplings add up to: Mn −147 meV. In such a sum each counts as positive where it favours this order. The model fades them out between 12 and 24 Å, and each sum is of the faded ones, though the chief couplings are given whole. Couplings that aren't listed change these sums markedly. In the model, parallel spins lie 110 meV per spin above this order, with the structure held.", "Cooled in UppASD, the model ends in a spiral or canted state, 510 meV per spin below this order. In that state the Mn–Mn pairs at 2.57 Å that are parallel in this order have a mean cosine of −1.00, and the Mn–Mn pairs at 4.64 Å that are parallel in this order have a mean cosine of −1.00.", "In a classical Monte Carlo (UppASD) the cooled state orders at 2260 K, against 3360 K in mean field. Since that state isn't the collinear order that was calculated, neither of its temperatures is given as a value. Couplings from small turns may not hold so far from the calculated order, so they suggest only that turning some spins would lower it.", "The response is on a k-mesh of 500 points, with a smearing of 0.1 eV.", "A metal's distant couplings converge slowly. In our test on 142 metals of up to 16 atoms, by the force theorem, a k-mesh 1.5 times as fine, with the couplings faded out by 36 Å, changed the mean-field temperature by a median 1%. It changed those stiffnesses and magnon speeds that we would give as values by a median 3%, and one in ten by over 14%, and it reversed the order's stability against small turns in 9 of the metals."]}, "run_times": {"this_property": ["r²SCAN single point (14 atoms, 72 k-points, spin-polarised, light settings): 14 s on 4 vCPUs (AMD EPYC).", "r²SCAN single point with exchange couplings (14 atoms, 500 k-points, spin-polarised): 14 min on 16 vCPUs (Intel Xeon).", "UppASD, classical Heisenberg Monte Carlo temperature scan with the model's ground state (8 spins and 9,388 couplings per cell, supercells of some thousands of spins): 17 min on 4 vCPUs (Intel Xeon).", "Together these used 5.0 vCPU-hours."]}}